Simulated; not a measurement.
{"formula": "Pd2Pt8In", "space_group": "C2/m", "property": "electric field gradients and quadrupole couplings", "method": {"name": "r²SCAN", "program": "our DFT code", "known_error": "These runs use's own PAW data, which differ from the ground state's."}, "notes": ["The gradients are for atoms at rest. Vzz is the tensor's principal value of largest size. A coupling is the size of eQVzz/h, for the isotope's tabulated quadrupole moment Q (Stone, IAEA, INDC(NDS)-0833, 2021). A site's number counts its element's sites in the structure's order.", "Spin–orbit coupling is left out, which can move the gradients at and beside Pt and In. In our tests it moved some heavy elements' by next to nothing, and Bi's in Bi₂Se₃ by over half."], "caution": "Some of these results are doubtful; see the notes after them.", "values": {"sites": {"Pd": {"Vzz_1e21_V_per_m2": 1.41, "asymmetry": 0.07, "isotope": "105Pd", "quadrupole_coupling_size_MHz": 22.5, "highest_NQR_line_MHz": 6.73}, "Pt1": {"Vzz_1e21_V_per_m2": 0.77, "asymmetry": 0.37, "Vzz_axis": "along b"}, "Pt2": {"Vzz_1e21_V_per_m2": -1.09, "asymmetry": 0.41, "Vzz_axis": "along its bonds to Pd and Pt"}, "Pt3": {"Vzz_1e21_V_per_m2": 1.23, "asymmetry": 0.76, "Vzz_axis": "along b"}, "Pt4": {"Vzz_1e21_V_per_m2": 1.74, "asymmetry": 0.8, "Vzz_axis": "along c"}, "In": {"Vzz_1e21_V_per_m2": -2.48, "asymmetry": 0.42, "isotope": "115In", "quadrupole_coupling_size_MHz": 46.3, "highest_NQR_line_MHz": 7.61}}}, "structure": {"cell": {"a": 14.327, "b": 3.94, "c": 6.279, "beta": 105.22}, "sites": [["Pd", "4i", 0.2753, 0, 0.3664], ["Pt", "4i", 0.0917, 0, 0.4482], ["Pt", "4i", 0.1827, 0, 0.9119], ["Pt", "4i", 0.3633, 0, 0.8187], ["Pt", "4i", 0.453, 0, 0.2785], ["In", "2a", 0, 0, 0]], "relaxed_in": "r²SCAN", "starting_structure": "a calculated one from the Alexandria database"}, "ground_state": {"method": "r²SCAN", "program": "our DFT code", "energy_above_hull_meV_per_atom": 24, "magnetic_order": "none"}, "notes_on_the_results": {"notes": ["At Pt1, a coarser mesh of k-points changes the gradient by 19%.", "At Pt2, a coarser mesh of k-points changes the gradient by 18%.", "At Pt3, a coarser mesh of k-points changes the gradient by 9%.", "At Pt4, a coarser mesh of k-points changes the gradient by 7%.", "By Löwdin's projections in our DFT code, Pt2's d orbitals hold 8.98 electrons, and dxy + dx²−y² − (dxz + dyz)/2 − dz² is −0.03, with z along the axis of Vzz; Pt3's d orbitals hold 8.99 electrons, and dxy + dx²−y² − (dxz + dyz)/2 − dz² is +0.01, with z along the axis of Vzz; Pt4's d orbitals hold 8.99 electrons, and dxy + dx²−y² − (dxz + dyz)/2 − dz² is −0.02, with z along the axis of Vzz. These counts move charge from anions to cations, so they compare only between sites with like neighbours, and to about 0.03 electron. A positive imbalance makes Vzz more positive, but uneven p orbitals, which aren't counted, often outweigh it.", "The gradient at Pd, Pt1, Pt2, Pt3 and Pt4 is what is left of large parts that cancel. In our repeats of gradients over 0.3 × 10²¹ V/m² that passed our other checks, our DFT code's and VASP's sizes differed by over a quarter at 3 of 36 sites of Pd.", "At Pd and In, a coarser mesh of k-points may change the gradient by up to a quarter, or by 0.04 × 10²¹ V/m² where it is small.", "We haven't compared a gradient at Pt1, Pt2, Pt3 and Pt4 with measurement, so the known error doesn't cover it."]}, "run_times": {"this_property": ["Our DFT code, r²SCAN single point with electric field gradients (11 atoms, 1,250 k-points): 50 s on 16 vCPUs (Intel Xeon).", "Our DFT code, r²SCAN single point with electric field gradients on a coarser k-mesh as a check (11 atoms, 600 k-points): 56 s on 4 vCPUs (Intel Xeon).", "Our DFT code, r²SCAN single point (11 atoms, 600 k-points): 39 s on 16 vCPUs (Intel Xeon).", "Together these used 27 vCPU-minutes."]}}